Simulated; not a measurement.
{"formula": "CsCuGeF6", "space_group": "C2", "property": "effective masses", "method": {"name": "r²SCAN without spin–orbit coupling or phonons, as the bare bands' conductivity masses, averaged over each edge's carriers at 300 K", "program": "The DFT code and BoltzTraP2 26.3.1"}, "notes": ["A carrier's mass is the harmonic mean over directions.", "The distance to the next band is the least at one k-point, among the states within 0.1 eV of the edge.", "A density-of-states mass gives the effective density of states at 300 K, and can lie under the conductivity mass where a band isn't parabolic.", "Values are capped at 50 mₑ. A heavier mass is only rough, and the interpolation's noise can make it far too light.", "Coordinates of k are in the reciprocal axes of the conventional cell.", "The remaining notes are on the crystal's structure and ground state.", "r²SCAN puts Cu's and Ag's filled d levels too high, so such a compound's gap is typically 1 to 2 eV too narrow, and can close."], "caution": "Some of these results are doubtful; see the notes after them.", "values": {"electron_mass_mₑ": 0.7, "electron_masses_by_direction_mₑ": {"at 8° from the normal to the bc plane": 0.59, "along b": 0.73, "at 8° from c": 0.82}, "electron_density_of_states_mass_mₑ": 0.7, "effective_density_of_conduction_states_at_300_K_per_cm3": 1.5e+19, "conduction_bottom_at": "Γ", "distance_to_the_next_conduction_band_eV": 3.04, "hole_mass_mₑ": 22, "hole_masses_by_direction_mₑ": {"along b": 12, "along a": 21, "normal to the ab plane": "over 50"}, "hole_density_of_states_mass_mₑ": 16, "effective_density_of_valence_states_at_300_K_per_cm3": 1.7e+21, "valence_top_at": "zone-boundary point k = (0, 1, 0.5)", "distance_to_the_next_valence_band_eV": 0.27}, "structure": {"cell": {"a": 5.68, "b": 9.853, "c": 5.947, "beta": 91.24}, "sites": [["Cs", "2a", 0, 0, 0], ["Cu", "2b", 0, 0.342, 0.5], ["Ge", "2b", 0, 0.6884, 0.5], ["F", "4c", 0.1796, 0.5613, 0.3767], ["F", "4c", 0.1832, 0.7021, 0.7465], ["F", "4c", 0.1889, 0.8225, 0.3766]], "relaxed_in": "r²SCAN", "starting_structure": "a calculated one from the Alexandria database"}, "ground_state": {"method": "r²SCAN", "program": "dft", "energy_above_hull_meV_per_atom": 83, "magnetic_order": "none"}, "notes_on_the_results": {"notes": ["Holes, whose edge lies at the zone-boundary point k = (0, 1, 0.5): 11.8 mₑ along b, 21.1 along a and 450 normal to the ab plane, with a harmonic mean of 22.3. Their density-of-states mass, with all bands and valleys, is 16.5 mₑ. At the edge's own wavevector, the next band lies 0.42 eV lower. Among the states within 0.1 eV of the edge, that vertical distance falls to about 0.27 eV.", "The gap of these bands, 2.05 eV, is well under HSE06's with spin–orbit coupling, 3.62, so their edges may be other states than the real ones, or have other shapes."], "on_the_method": {"known_error": "We have no test on bands as narrow as its holes', whose masses depend strongly on the functional, and whose real carriers often hop as small polarons."}}, "run_times": {"this_property": ["r²SCAN single point with band energies (9 atoms, 60 k-points, bands at 90 k-points): 20 s on 4 vCPUs (Intel Xeon).", "r²SCAN single point with band energies, 4 runs (9 atoms, 60 k-points): from 6 s (bands at 159 k-points) to 21 s (bands at 320 k-points) on 16 vCPUs (Intel Xeon), summing to 55 s.", "BoltzTraP2, band interpolation and Boltzmann transport (9 atoms, 4 bands, 352 irreducible k-points): 6 s on 4 vCPUs (Intel Xeon).", "Together these used 16 vCPU-minutes."]}}